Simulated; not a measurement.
{"film": "amorphous In–Ga–Zn oxide (In:Ga:Zn = 1:3:2)", "defect": "an oxygen vacancy", "method": "Plane-wave PAW DFT in VASP 6.6.1, with the potentials In_d, Ga_d_GW, Zn, O and H, at 450 eV, in a periodic amorphous cell of about 72 metal atoms, made self-consistent at the one k-point (¼, ¼, ¼). Each run begins with a rough one in PBEsol, which in a charged cell gives a BRMIX warning, as it starts from neutral atoms. Every run is a single point at a structure that r²SCAN relaxed in our DFT code, in a cell that a learned potential had quenched. A defect's structure is a minimum from a search about one site. It needn't be the lowest there, nor its charge the stable one. The cell has one defect for about 100 O, and a uniform background cancels any charge. Its O are matched to the perfect film's by the least movement, which also names any vacant site, and a distance from the defect is from the nearest of that site and its H. r²SCAN and LAK are meta-GGAs, and HSE06 is a screened hybrid. A hyperfine coupling, as ESR or ENDOR sees it, is between the cell's one unpaired electron and a nucleus, with the atoms at rest, scalar relativity and no spin–orbit coupling. It has an isotropic (Fermi contact) part and a dipolar one, and its principal values include both. The core's polarisation is included for O, and left out for the metals. The nuclear g-factors are 5.586 for ¹H, −0.758 for ¹⁷O, 1.231 for ¹¹⁵In, 1.344 for ⁶⁹Ga and 0.350 for ⁶⁷Zn, from PySCF's table. An atom's spin is that within its own sphere, so the atoms' spins add up to less than one, and H's small sphere holds only about 37% of a neutral H atom's. The spread is the share of the atoms over which the spin lies, by the participation ratio of their spins' sizes. The pattern's standard deviation is that in field of all the ESR lines together, resolved splittings included, from the couplings of all the cell's In, Ga and H, taken as those isotopes, over all directions, at a g of 2 and in a much greater field. It isn't one line's width, and where one nucleus gives most of it, ESR may see separate lines. In, Ga and Zn count as bonded to O within 2.65, 2.35 and 2.5 Å, and to H within 2.45, 2.2 and 2.25, and H to O within 1.3.", "film's_making": "The film is modelled by 8 cubic, periodic and stoichiometric cells of 168 atoms, with no surface and no hydrogen of their own. A learned potential cooled each from a melt, at 10 K/ps from 1,900 to 700 K, at no pressure. r²SCAN relaxed the cells to zero pressure, though a cube keeps a shear stress of about 1 GPa, and aged them: it put a vacancy (neutral, and +2) or a proton at each O, or a hydride beside each metal atom, relaxed, undid that and relaxed again, and kept any form that was over 0.04 eV lower with no O–O or metal–metal bond. A wider search can still find lower ones. A sputtered or ALD film isn't made so, and its structure may differ.", "known_errors": "Such a form is almost never the stable one, and many sites have none. Of about 2,100, 99% lay over the mean of the two neighbouring charges in HSE06, and a neutral H atom by 1.7 to 3.2 eV. In eight small radicals in r²SCAN, each element's largest principal values were on average within 3% of those of PySCF with all electrons. In another, whose spin lies in a p orbital of O, r²SCAN's isotropic part there was 50% too large, and HSE06's 4%. At a Zn with spin in its d shell, the core's term that is left out can exceed the isotropic coupling. In six defects' cells in r²SCAN, four k-points moved the largest isotropic coupling by at most 3%, though in three the gap closed, so a larger cell, which wasn't tried, might not hold the electron so. LAK's and HSE06's values are at r²SCAN's structure, and would differ at their own. No second code has repeated a film.", "lab_check": "Against the largest principal values at ten nuclei, of interstitial Zn in ZnSe, H in CaF₂, muonium in MgO and the radicals ZnH, GaO and InO, HSE06's median miss was 5%, with eight within 30%, which passes our bars of 15% and three quarters. r²SCAN's was 5%, and LAK's 6%. But the only Ga and In among them, in GaO and InO, were 46 and 68% too small in HSE06, 30 and 44% in r²SCAN, and 10 and 12% in LAK. We found no measured coupling of a vacancy, or in a film.", "series": "Hyperfine couplings: oxygen vacancies in amorphous In–Ga–Zn oxide (In:Ga:Zn = 1:3:2)", "cell": {"name": "cell 3, site 156, from a later search", "atoms_with_no_defect": "In12 Ga36 Zn24 O96", "side_Å": 12.78, "film's_density_g/cm³": 5.48}, "charge": "+1", "metals_about_the_vacant_site_in_the_perfect_film": "Ga3", "atoms_within_4_Å_of_the_defect_or_described_below,_by_their_numbers_in_this_cell,_xyz_in_Å": "the vacant site: 0.00 0.00 0.00; Ga 13: -1.37 -0.32 1.26; Ga 32: -0.44 -0.66 -1.74; Ga 24: 1.40 1.56 -0.25; O 149: -1.92 -0.91 -0.46; O 148: 1.07 0.49 -1.86; O 121: 2.04 0.82 1.34; O 117: -0.16 2.60 0.10; O 120: 0.00 -2.37 -1.82; O 157: -2.24 1.25 1.62; O 73: -1.68 0.21 -2.75; O 78: 2.25 -2.25 0.70; Ga 19: 3.08 -0.76 1.46; Ga 42: -1.46 2.93 1.38; O 109: -2.19 -1.58 2.35; Ga 16: -3.18 -0.20 -1.71; Ga 43: 2.83 -0.17 -2.43; O 81: 3.56 0.72 -1.01; Zn 53: -1.06 -3.54 -0.80; O 160: 1.89 3.07 -1.24; O 140: 0.49 -2.20 3.15; Zn 55: -4.02 1.53 0.91; Ga 35: -3.56 -2.50 1.59", "electrons": "one more than O²⁻, OH⁻, H⁻ and H₂ need", "spin's_spread": {"r²SCAN": 0.024, "LAK": 0.026, "HSE06": 0.021}, "atom_with_the_most_spin_in_its_sphere": {"r²SCAN": "Ga 13", "LAK": "Ga 13", "HSE06": "Ga 13"}, "nuclei,_which_are_any_H_and_the_atoms_with_the_most_spin_or_contact_density": [{"nucleus": "⁶⁹Ga of atom 13", "neighbours": "O at 1.83, 1.85 and 1.90 Å; nearest metal Ga at 3.10 Å", "from_the_defect_Å": 1.89, "in_the_perfect_film": "O at 1.83, 1.84, 1.86 and 1.88 Å; nearest metal Ga at 2.83 Å", "moved_from_there_Å": 0.32, "spin_in_s,_p_and_d": {"r²SCAN": "0.150 0.126 0.000", "LAK": "0.154 0.122 -0.002", "HSE06": "0.157 0.128 0.003"}, "isotropic_coupling_MHz": {"r²SCAN": 2938, "LAK": 3053, "HSE06": 3038}, "principal_values_MHz": {"r²SCAN": [2861, 2862, 3091], "LAK": [2972, 2973, 3214], "HSE06": [2958, 2958, 3198]}}, {"nucleus": "¹⁷O of atom 157", "neighbours_(and_how_many_O_each_metal_has)": "Ga at 1.83 Å (3 O), Ga at 1.86 Å (4 O), Zn at 1.94 Å (4 O)", "from_the_defect_Å": 3.04, "in_the_perfect_film": "Ga at 1.83 Å (4 O), Ga at 1.86 Å (4 O), Zn at 1.95 Å (3 O)", "moved_from_there_Å": 0.09, "spin_in_s,_p_and_d": {"r²SCAN": "0.006 0.049 0.000", "LAK": "0.007 0.054 0.000", "HSE06": "0.007 0.049 0.000"}, "isotropic_coupling_MHz": {"r²SCAN": -58.7, "LAK": -61.2, "HSE06": -59.4}, "principal_values_MHz": {"r²SCAN": [-47.9, -48.7, -79.4], "LAK": [-50.9, -50.9, -81.7], "HSE06": [-48.4, -49.5, -80.4]}}, {"nucleus": "¹⁷O of atom 149", "neighbours_(and_how_many_O_each_metal_has)": "Ga at 1.90 Å (3 O), Ga at 1.91 Å (4 O), Ga at 1.97 Å (4 O)", "from_the_defect_Å": 2.18, "in_the_perfect_film": "Ga at 1.83 Å (4 O), Ga at 1.88 Å (4 O), Ga at 2.11 Å (5 O)", "moved_from_there_Å": 0.81, "spin_in_s,_p_and_d": {"r²SCAN": "0.009 0.044 0.000", "LAK": "0.009 0.048 0.000", "HSE06": "0.010 0.045 0.000"}, "isotropic_coupling_MHz": {"r²SCAN": -88, "LAK": -89, "HSE06": -93}, "principal_values_MHz": {"r²SCAN": [-78, -79, -106], "LAK": [-80, -80, -107], "HSE06": [-83, -83, -112]}}, {"nucleus": "⁶⁹Ga of atom 16", "neighbours": "O at 1.81, 1.84, 1.87 and 1.91 Å; nearest metal Ga at 2.77 Å", "from_the_defect_Å": 3.61, "in_the_perfect_film": "O at 1.83, 1.83, 1.84 and 1.85 Å; nearest metal Ga at 3.08 Å", "moved_from_there_Å": 0.22, "spin_in_s,_p_and_d": {"r²SCAN": "0.006 0.006 0.001", "LAK": "0.005 0.006 0.001", "HSE06": "0.006 0.006 0.001"}, "isotropic_coupling_MHz": {"r²SCAN": 113, "LAK": 103, "HSE06": 106}, "principal_values_MHz": {"r²SCAN": [109, 109, 122], "LAK": [98, 99, 113], "HSE06": [101, 101, 115]}}, {"nucleus": "⁶⁷Zn of atom 55", "neighbours": "O at 1.88, 1.94, 1.95 and 2.36 Å; nearest metal Ga at 2.96 Å", "from_the_defect_Å": 4.4, "in_the_perfect_film": "O at 1.87, 1.93 and 1.95 Å; nearest metal Ga at 3.02 Å", "moved_from_there_Å": 0.14, "spin_in_s,_p_and_d": {"r²SCAN": "0.004 0.002 0.002", "LAK": "0.004 0.002 0.002", "HSE06": "0.004 0.002 0.001"}, "isotropic_coupling_MHz": {"r²SCAN": 19.5, "LAK": 17.9, "HSE06": 17.0}, "principal_values_MHz": {"r²SCAN": [18.5, 19.4, 20.6], "LAK": [16.9, 17.7, 19.1], "HSE06": [16.2, 16.8, 18.0]}}, {"nucleus": "⁶⁹Ga of atom 35", "neighbours": "O at 1.82, 1.83, 1.87 and 1.88 Å; nearest metal Ga at 2.91 Å", "from_the_defect_Å": 4.63, "in_the_perfect_film": "O at 1.85, 1.86, 1.91, 1.98 and 2.11 Å; nearest metal Ga at 2.83 Å", "moved_from_there_Å": 0.29, "spin_in_s,_p_and_d": {"r²SCAN": "0.003 0.002 0.001", "LAK": "0.003 0.002 0.001", "HSE06": "0.003 0.002 0.001"}, "isotropic_coupling_MHz": {"r²SCAN": 63.9, "LAK": 58.7, "HSE06": 56.3}, "principal_values_MHz": {"r²SCAN": [62.0, 62.1, 67.6], "LAK": [56.6, 56.7, 62.7], "HSE06": [54.3, 54.5, 60.0]}}], "ESR_pattern's_standard_deviation_mT": {"whole": {"r²SCAN": 117.8, "LAK": 122.3, "HSE06": 121.6}, "without_the_nucleus_that_adds_most": {"r²SCAN": 9.7, "LAK": 7.6, "HSE06": 7.2}}, "run_times": ["r²SCAN single point with spin, and hyperfine couplings, in VASP (167 atoms): 1,559 s on 16 vCPUs (AMD EPYC).", "LAK single point with spin, and hyperfine couplings, in VASP (167 atoms): 1,719 s on 16 vCPUs (AMD EPYC).", "HSE06 single point with spin, and hyperfine couplings, in VASP (167 atoms): 3,918 s on 32 vCPUs (Intel Xeon)."]}